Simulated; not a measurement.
{"formula": "SrYAgTe2S", "space_group": "Cmcm", "property": "refractive index and optical absorption", "method": {"name": "r²SCAN+rVV10 by independent particles, moved to HSE06's gap, without excitons, local fields, phonons or spin–orbit coupling", "program": "dft", "known_error": "In our tests on 54 crystals with direct gaps over 1.2 eV, it missed the refractive index measured below the gap by 3% on average, while Abbe numbers were about a quarter too high, and absorption near the edge was often only half the measured."}, "notes": ["If p, d or f levels of Te form a band edge, spin–orbit coupling mixes them, which can brighten a weak or forbidden transition, though not one that parity forbids, and can shrink the spread between polarisations.", "The onsets share the error of HSE06's gap. In our tests on 80 compounds of Cu or Ag, HSE06 missed the measured gap by 0.35 eV on average, and was usually too narrow.", "The remaining notes are on the crystal's structure and ground state.", "r²SCAN+rVV10 puts Cu's and Ag's filled d levels too high, so such a compound's gap is typically 0.6 to 1.1 eV too narrow, and can close.", "With spin–orbit coupling a gap in r²SCAN+rVV10 is usually too narrow, so it needn't be nearer the real one than the gap without."], "caution": "Some of these results are doubtful; see the notes after them.", "structure": {"cell": {"a": 4.334, "b": 14.421, "c": 10.567}, "sites": [["Ag", "4c", 0, 0.4815, 0.25], ["Sr", "4c", 0, 0.7283, 0.25], ["Y", "4a", 0, 0, 0], ["Te", "8f", 0, 0.353, 0.0559], ["S", "4c", 0, 0.0768, 0.25]], "relaxed_in": "r²SCAN+rVV10", "starting_structure": "a calculated one from the Open Quantum Materials Database"}, "values": {"refractive_index_at_long_wavelengths": 2.74, "electronic_permittivity": 7.52, "refractive_index_at_589_nm": 3.14, "refractive_index_at_589_nm_by_polarisation": {"along a": 3.28, "along b": 3.18, "along c": 2.94}, "birefringence_at_long_wavelengths": 0.114, "birefringence_at_589_nm": 0.345, "abbe_number": null, "onset_of_direct_absorption_at_1_per_μm_eV": 2.14, "onset_above_band_gap_eV": 0.56, "onset_of_direct_absorption_at_10_per_μm_eV": 3.05, "direct_absorption_at_589_nm_per_μm": 0.62, "efficiency_of_an_ideal_solar_cell_0.5_μm_thick_by_direct_absorption_percent": 13.8}, "ground_state": {"method": "r²SCAN+rVV10", "program": "dft", "energy_above_hull_meV_per_atom": 55, "magnetic_order": "none"}, "notes_on_the_results": {"notes": ["Every transition is moved up by 0.44 eV, which makes the least direct gap 2.04 eV, as in HSE06. The band gap in HSE06 is 1.58 eV, and without phonons nothing is absorbed between the two.", "The transition across r²SCAN+rVV10's least direct gap, at Γ, is weak: its Kane energy 2|p|²/m is 0.22 eV, as a mean over polarisations (0.66 along a, 0.00 along b and 0.00 along c). The first transition at that point whose mean Kane energy is 1 eV or more lies 0.21 eV higher.", "Some polarisation reaches 1 per μm at 2.08 eV, and at 2.48 eV all of them do, a spread of 0.41 eV. By axis, it is first reached at 2.08 eV along a, 2.25 eV along b and 2.48 eV along c.", "Up to 9 eV, the mean ε₂, smoothed by 0.1 eV, has a peak of 11 at 5.0 eV.", "Light of 589 nm lies above the direct gap, so the index there is the real part of a complex one, which we haven't tested and which can change fast with the wavelength. The mean index rises by 0.2973 from 656 to 486 nm, for an Abbe number of 7.2, which doesn't count, since the crystal absorbs at or near those wavelengths.", "Sunlight (AM1.5G) offers 26.2 mA/cm² above the band gap of 1.58 eV, of which a film 500 nm thick on a mirror, with no reflection at its front, absorbs 11.9 by direct transitions. With only the radiative loss of a perfect absorber with that gap, a film's efficiency would be 13.8%. With so indirect a gap a real film also absorbs with a phonon's help, as silicon does, and could be far more efficient.", "Spin–orbit coupling, which is left out, narrows the least direct gap by 0.19 eV, and may move the onsets by as much. The absorption at 589 nm could then be much stronger."]}, "run_times": {"this_property": ["HSE06 single point with band energies (12 atoms, 48 k-points, bands at 1 k-point): 28 s on 16 vCPUs (AMD EPYC).", "r²SCAN+rVV10 single point with independent-particle optics (12 atoms, 81 k-points, 158 bands, k·p interpolation between the k-points): 1.9 min on 4 vCPUs (AMD EPYC).", "r²SCAN+rVV10 single point with independent-particle optics (12 atoms, 81 k-points, 1 k-point for the optics, 43 empty bands): 33 s on 4 vCPUs (AMD EPYC).", "Together these used 17 vCPU-minutes."]}}